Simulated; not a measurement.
{"formula": "Li4UO5", "space_group": "I4/m", "property": "Seebeck coefficient against doping and temperature", "of": {"carriers": "electrons"}, "method": {"name": "Boltzmann equation at a constant relaxation time, on r²SCAN's bands with spin–orbit coupling", "program": "The DFT code and BoltzTraP2 26.3.1", "known_error": "In our only tests with gaps over 1 eV in r²SCAN, on three oxides and TiCoSb, whose gaps reach 2.2 eV, it fell short of all 14 measured coefficients, typically by a third."}, "notes": ["BoltzTraP2 interpolated the bands from 86 k-points that symmetry leaves distinct, and misses further points near the edges by about 1 meV.", "Each mass is that of one parabolic band with as many electrons and the same conductivity or Seebeck coefficient.", "While one sign of carrier conducts, the coefficient depends on how the relaxation time changes with energy, and not on its length. The second set of values has scattering in proportion to the density of states, which in doped crystals missed measurements by more, nearly always falling short, and sometimes had the wrong sign.", "Doping only moves the Fermi level in the static crystal's bands, which is crude at 10²¹ per cm³. Phonon drag and polarons are left out, and whether the crystal can be so doped or so heated isn't calculated.", "The remaining notes are on the crystal's structure and ground state.", "Where empty 5f levels set the gap, that in r²SCAN can be far narrower than a hybrid functional's, and we haven't tested it against measurement.", "With spin–orbit coupling a gap in r²SCAN is usually too narrow, so it needn't be nearer the real one than the gap without."], "caution": "Some of these results are doubtful; see the notes after them.", "values": {"net_doping_per_cm3": [1e+18, 1e+19, 1e+20, 1e+21], "seebeck_coefficient_microvolt_per_K": {"300 K": [-846, -648, -449, -247], "600 K": [-852, -654, -455, -252], "900 K": [-855, -662, -464, -262]}, "seebeck_coefficient_with_scattering_by_density_of_states_microvolt_per_K": {"300 K": [-854, -655, -456, -254], "600 K": [-855, -657, -459, -257], "900 K": [-835, -702, -504, -306]}, "seebeck_coefficient_by_axis_microvolt_per_K": {"a": {"300 K": [-834, -636, -437, -237], "600 K": [-854, -655, -456, -255], "900 K": [-821, -661, -463, -261]}, "c": {"300 K": [-847, -648, -450, -248], "600 K": [-852, -653, -455, -252], "900 K": [-858, -662, -464, -262]}}, "conductivity_over_relaxation_time_1e18_per_ohm_m_s": {"300 K": [0.00078, 0.0078, 0.078, 0.75], "600 K": [0.00047, 0.0047, 0.046, 0.45], "900 K": [0.00033, 0.0033, 0.033, 0.31]}, "conductivity_over_relaxation_time_by_axis_1e18_per_ohm_m_s": {"a": {"300 K": [8.3e-05, 0.00083, 0.0082, 0.078], "600 K": [4.8e-05, 0.00048, 0.0048, 0.046], "900 K": [3.5e-05, 0.00034, 0.0034, 0.033]}, "c": {"300 K": [0.0022, 0.022, 0.22, 2.1], "600 K": [0.0013, 0.013, 0.13, 1.2], "900 K": [0.00092, 0.0092, 0.091, 0.87]}}, "fermi_level_above_the_conduction_band_bottom_eV": {"300 K": [-0.22, -0.16, -0.1, -0.04], "600 K": [-0.47, -0.35, -0.23, -0.11], "900 K": [-0.72, -0.55, -0.37, -0.18]}, "conductivity_mass_in_electron_masses": {"300 K": [36, 36, 36, 37], "600 K": [60, 60, 61, 63], "900 K": [86, 86, 86, 90]}, "seebeck_mass_in_electron_masses": {"300 K": [15, 15, 15, 14], "600 K": [8.0, 8.0, 8.0, 7.5], "900 K": [5.7, 5.7, 5.7, 5.4]}, "highest_power_factor_over_relaxation_time_1e10_W_per_m_K2_s": {"300 K": 4.6, "600 K": 2.8, "900 K": 2.2}, "doping_at_that_power_factor_per_cm3": {"300 K": 1e+21, "600 K": 1e+21, "900 K": 1e+21}, "seebeck_coefficient_at_that_power_factor_microvolt_per_K": {"300 K": -247, "600 K": -252, "900 K": -262}, "gap_of_these_bands_eV": 1.94}, "structure": {"cell": {"a": 6.689, "c": 4.44}, "sites": [["Li", "8h", 0.1854, 0.4191, 0], ["U", "2a", 0, 0, 0], ["O", "2b", 0, 0, 0.5], ["O", "8h", 0.0868, 0.7112, 0]], "relaxed_in": "r²SCAN", "starting_structure": "a calculated one from the Materials Project"}, "ground_state": {"method": "r²SCAN", "program": "dft", "energy_above_hull_meV_per_atom": 0, "magnetic_order": "none"}, "notes_on_the_results": {"notes": ["The electrons are so heavy that they may hop rather than move in bands, which the calculation assumes.", "The bands have a gap of 1.94 eV, against a gap of 2.36 eV without spin–orbit coupling. r²SCAN puts empty f bands too low and filled ones too high, so these results would be unreliable if the narrow f bands of U lay near a band edge, which this calculation doesn't tell.", "Within 0.3 eV of their bottom, the conduction bands have minima at the zone-boundary point k = (0.5, 0, 0.5) (one valley). Here k is in the reciprocal axes of the conventional cell. Valleys with a barrier of under 15 meV between them count as one.", "The electrons are so heavy that their band is probably the f band of U, so these values are unreliable.", "At 900 K and light doping, the undoped crystal's own electrons and holes shrink the second set's values, which then hang on the gap.", "The values without an axis are for grains of all orientations side by side. It can conduct under 5% as well in the plane of a and b as it does at best, so the coefficient there is of little use.", "The highest power factor is sought among the dopings of 10¹⁷ to 10²¹ per cm³ that give the coefficient the carriers' own sign, and leave the Fermi level within 0.5 eV of the gap. At 300, 600 and 900 K it is still rising at one of those limits.", "The remaining notes are on the crystal's structure and ground state.", "Learned potentials relaxed some other structures of this formula and put them higher, and DFT didn't calculate them, so one may still be lower."]}, "run_times": {"this_property": ["r²SCAN+SOC single point with band energies, 2 runs (10 atoms, 96 k-points): 7 s (bands at 56 k-points) and 8 s (bands at 70 k-points) on 16 vCPUs (AMD EPYC).", "BoltzTraP2, band interpolation and Boltzmann transport (10 atoms, 6 bands, 86 irreducible k-points): 5 s on 4 vCPUs (Intel Xeon).", "BoltzTraP2, band interpolation and search for valleys (10 atoms, 6 bands, 86 irreducible k-points): 2 s on 4 vCPUs (Intel Xeon).", "Together these used 4.5 vCPU-minutes."]}}